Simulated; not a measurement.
{"formula": "Ca2Ir3Sn5", "space_group": "Cmc2_1", "property": "Mössbauer parameters", "of": {"nucleus": "119Sn"}, "method": {"name": "r²SCAN", "program": "dft", "known_error": "In our tests its isomer shifts missed 27 measured ones by 0.12 mm/s on average, and its splittings were typically a quarter off, and too large for tin(II)."}, "notes": ["The parameters are for atoms at rest. Velocities are for the γ ray of 23.87 keV. The splitting has the sign of eQVzz, for the excited level's tabulated quadrupole moment Q of −132 mb (Stone, IAEA, INDC(NDS)-0833, 2021). A site's number counts its element's sites in the structure's order.", "The isomer shift is against CaSnO₃ or SnO₂, from the density at the nucleus by a straight line that is fitted to the measured shifts of 27 sites. How well it ranks similar crystals hasn't been tested.", "Spin–orbit coupling is left out, which can move the gradients at and beside Ir and Sn. In our tests it moved some heavy elements' by next to nothing, and Bi's in Bi₂Se₃ by over half."], "values": {"sites": {"Sn1": {"isomer_shift_mm_per_s": 1.87, "quadrupole_splitting_mm_per_s": -1.24, "Vzz_1e21_V_per_m2": 15.0, "asymmetry": 0.05, "Vzz_axis": "at 85° to its shortest bond (to Ir)"}, "Sn2": {"isomer_shift_mm_per_s": 1.68, "quadrupole_splitting_mm_per_s": -0.43, "Vzz_1e21_V_per_m2": 5.09, "asymmetry": 0.33, "Vzz_axis": "towards a neighbouring Ir"}, "Sn3": {"isomer_shift_mm_per_s": 1.85, "quadrupole_splitting_mm_per_s": -0.8, "Vzz_1e21_V_per_m2": 9.47, "asymmetry": 0.34, "Vzz_axis": "along b"}, "Sn4": {"isomer_shift_mm_per_s": 1.86, "quadrupole_splitting_mm_per_s": 0.96, "Vzz_1e21_V_per_m2": -11.3, "asymmetry": 0.35, "Vzz_axis": "at 21° to its shortest bond (to Ir)"}, "Sn5": {"isomer_shift_mm_per_s": 1.65, "quadrupole_splitting_mm_per_s": -0.66, "Vzz_1e21_V_per_m2": 7.96, "asymmetry": 0.07, "Vzz_axis": "towards a neighbouring Ir"}}, "mean_isomer_shift_mm_per_s": 1.78}, "structure": {"cell": {"a": 4.438, "b": 26.488, "c": 7.245}, "sites": [["Ca", "4a", 0, 0.0218, 0], ["Ca", "4a", 0, 0.3261, 0.03], ["Ir", "4a", 0, 0.1056, 0.7474], ["Ir", "4a", 0, 0.2762, 0.5343], ["Ir", "4a", 0, 0.4492, 0.7848], ["Sn", "4a", 0, 0.0982, 0.3729], ["Sn", "4a", 0, 0.2054, 0.8208], ["Sn", "4a", 0, 0.2092, 0.2458], ["Sn", "4a", 0, 0.379, 0.4965], ["Sn", "4a", 0, 0.4521, 0.1664]], "relaxed_in": "r²SCAN", "starting_structure": "a calculated one from the Alexandria database"}, "ground_state": {"method": "r²SCAN", "program": "dft", "energy_above_hull_meV_per_atom": 35, "magnetic_order": "none"}, "notes_on_the_results": {"notes": ["By Löwdin's projections, Sn1's valence shell holds 1.42 s and 2.68 p electrons, of which the p orbital along the axis of Vzz holds 0.79 electrons, and the two across it 0.95 each on average; Sn3's valence shell holds 1.40 s and 2.71 p electrons, of which the p orbital along the axis of Vzz holds 0.84 electrons, and the two across it 0.94 each on average; Sn4's valence shell holds 1.46 s and 2.60 p electrons, of which the p orbital along the axis of Vzz holds 0.94 electrons, and the two across it 0.83 each on average. These counts move charge from anions to cations, so they compare only between sites with like neighbours, and to about 0.03 electron. In our tests an imbalance of under 0.2 electron followed the gradient poorly. In a few test crystals an s electron was worth about +3.6 mm/s of shift, and a p electron −0.4."]}, "run_times": {"this_property": ["r²SCAN single point with electric field gradients, 2 runs (20 atoms): 58 s (288 k-points) and 2.9 min (450 k-points) on 16 vCPUs (Intel Xeon).", "r²SCAN single point (20 atoms, 288 k-points): 93 s on 16 vCPUs (Intel Xeon).", "Together these used 86 vCPU-minutes."]}}